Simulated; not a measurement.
{"formula": "C16H8F6O2", "space_group": "P2_1/c", "property": "effective masses", "method": {"name": "r²SCAN+rVV10 without spin–orbit coupling or phonons, as the bare bands' conductivity masses, averaged over each edge's carriers at 300 K", "program": "The DFT code and BoltzTraP2 26.3.1"}, "notes": ["A carrier's mass is the harmonic mean over directions.", "The distance to the next band is the least at one k-point, among the states within 0.1 eV of the edge.", "Values are capped at 50 mₑ. A heavier mass is only rough, and the interpolation's noise can make it far too light.", "Coordinates of k are in the reciprocal axes of the conventional cell.", "The remaining notes are on the crystal's structure and ground state.", "In a crystal of molecules, the gap in r²SCAN+rVV10 was typically 35 to 45% narrower than by G₀W₀ in our tests."], "structure": {"cell": {"a": 13.538, "b": 4.847, "c": 10.651, "beta": 112.31}, "sites": [["C", "4e", 0.0368, 0.0803, 0.0238], ["C", "4e", 0.114, 0.0408, 0.6801], ["C", "4e", 0.1199, 0.2284, 0.5823], ["C", "4e", 0.1949, 0.6505, 0.2395], ["C", "4e", 0.2082, 0.215, 0.5444], ["C", "4e", 0.2813, 0.662, 0.2004], ["C", "4e", 0.2872, 0.0199, 0.6019], ["C", "4e", 0.3814, 0.0071, 0.561], ["H", "4e", 0.0175, 0.6145, 0.2568], ["H", "4e", 0.1887, 0.7068, 0.8148], ["H", "4e", 0.2136, 0.1423, 0.9692], ["H", "4e", 0.3438, 0.6877, 0.746], ["O", "4e", 0.0268, 0.0564, 0.7129], ["F", "4e", 0.3621, 0.1343, 0.4413], ["F", "4e", 0.4091, 0.7449, 0.5478], ["F", "4e", 0.4684, 0.1293, 0.6529]], "relaxed_in": "r²SCAN+rVV10", "starting_structure": "a measured one from the Crystallography Open Database"}, "values": {"electron_mass_mₑ": 3.1, "electron_masses_by_direction_mₑ": {"along b": 1.1, "along c": 40, "normal to the bc plane": "over 50"}, "electron_density_of_states_mass_mₑ": 6.0, "effective_density_of_conduction_states_at_300_K_per_cm3": 3.7e+20, "conduction_bottom_at": "zone-boundary point k = (0.5, 0, 0)", "distance_to_the_next_conduction_band_eV": 0.0, "hole_mass_mₑ": 3.0, "hole_masses_by_direction_mₑ": {"along b": 1.0, "along c": "over 50", "normal to the bc plane": "over 50"}, "hole_density_of_states_mass_mₑ": 8.4, "effective_density_of_valence_states_at_300_K_per_cm3": 6.1e+20, "valence_top_at": "zone-boundary point k = (0, 0.5, 0.5)", "distance_to_the_next_valence_band_eV": 0.0}, "ground_state": {"method": "r²SCAN+rVV10", "program": "dft", "energy_above_hull_meV_per_atom": 293, "magnetic_order": "none"}, "notes_on_the_results": {"notes": ["Electrons, whose edge lies at the zone-boundary point k = (0.5, 0, 0): 1.06 mₑ along b, 40.1 along c and 740 normal to the bc plane, with a harmonic mean of 3.09. Their density-of-states mass, with all bands and valleys, is 6.02 mₑ. At the edge's own wavevector, the next band lies 0.03 eV higher. Among the states within 0.1 eV of the edge, that vertical distance falls to zero.", "Holes, whose edge lies at the zone-boundary point k = (0, 0.5, 0.5): 1.02 mₑ along b, 260 along c and 1300 normal to the bc plane, with a harmonic mean of 3.05. Their density-of-states mass, with all bands and valleys, is 8.35 mₑ. Two bands meet at the edge, to within 5 meV.", "The remaining notes are on the crystal's structure and ground state.", "Its volume ends 5% smaller than in the measured structure from which it began. The calculation leaves out thermal and zero-point expansion."], "on_the_method": {"known_error": "We have no test on crystals of molecules or on bands as narrow as its electrons' and holes', whose masses depend strongly on the functional, and whose real carriers often hop as small polarons."}}, "run_times": {"this_property": ["r²SCAN+rVV10 single point with band energies, 6 runs (64 atoms, 18 k-points): from 7 s (bands at 1 k-point) to 1.8 min (bands at 252 k-points) on 16 vCPUs, summing to 6.4 min.", "BoltzTraP2, band interpolation and Boltzmann transport (64 atoms, 4 bands, 429 irreducible k-points): 3 s on 4 vCPUs (Intel Xeon).", "Together these used 1.7 vCPU-hours."]}}